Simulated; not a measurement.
{"material": "amorphous Y₀.₉La₀.₁O₁.₅ on Si₃Ge", "family": "amorphous insulators on silicon, germanium and other cubic channels", "design": {"channel": "Si3Ge", "host": "Y", "guest": "La", "share": 0.1, "nitrogen": 0}, "what": "one periodic stack of amorphous Y₀.₉La₀.₁O₁.₅ and Si₃Ge(001), with two interfaces", "formula": "La4Y40Ge24O82Si64", "method": "A stack is periodic, with two abrupt interfaces on Si₃Ge(001), and has no native oxide, interlayer, hydrogen or fixed charge. The insulator has just enough extra anions to take the electrons of the faces' cut bonds. The channel is an unstrained, ordered cell of eight atoms, and not a random alloy. The insulator was melted and quenched between the faces by the learned potential PET-MAD, with every mass set to 25 u, under restraints that keep the channel whole, its back bonds free of anions, the anions apart and the film unpolarised. Then r²SCAN relaxed it for up to about eight steps at one k-point, with the channel's inner planes held, and lined up the two sides by the potentials at their atoms. The insulator's edges are medians over 6 cells of the glass alone, which PET-MAD quenched and r²SCAN relaxed. They are from PBE0 with 1/ε∞ of exact exchange, in one snapshot of PET-MAD's zero-point and 300 K vibrations. The channel's edges are HSE06's at r²SCAN's lattice, with the valence edge raised as spin–orbit coupling raises r²SCAN's. The code is our DFT code, but for the channel's lattice and spin–orbit shift and the glass's ε∞, which are VASP's.", "check_against_measurements": {"summary": "This method failed its check, against internal photoemission from one group on 12 channels and photoemission from seven groups on silicon. Between channels, a change in the insulator's conduction edge over the channel's valence edge was 0.68 eV off (root mean square), where 0.5 was allowed and predicting no change gives 0.70. A change of insulator was 0.69 eV off for electrons, against 0.64, and 0.87 for holes, against 0.92. Without silica, both were about twice as far off as predicting no change. Against internal photoemission, the conduction edges of insulators other than silica lay 0.5 eV too low on silicon, on average, and 0.5 eV too high on germanium. Barriers for holes were 0.7 eV too high on average, and Al₂O₃'s and HfO₂'s on silicon 0.9 to 2.3 eV too high. Nine of the alloy channels weren't compared, SiGe among them. The channel's gap, which the barrier for electrons subtracts, is unchecked, as are the density, the permittivity and the bonds.", "properties": {}}, "caveats": ["The potential feels no long-range field, and it sets where the ions near the interface end up, and so the interface's dipole. Melting eight pairs again in r²SCAN moved their mean barriers by up to 0.7 eV, and the standard errors leave that out.", "A stack has a gap if r²SCAN gives it over 0.3 eV at its one k-point. The others are averaged in, and the mean is unsound if they are the majority.", "By our own rule, a cell is partly crystallised if its cations' strongest Bragg peak is over half a perfect crystal's. Glassy ones have 0.15 to 0.4 of it, and some lie between.", "The hybrid's gaps of these glasses can miss those of real films by about 2 eV either way. Silica's is 9.9 eV against a measured 8.9 (Afanas'ev and Stesmans, 2000)."], "against_photoemission": "This very pair wasn't compared. In the check's Y₂O₃ on Si, the insulator's conduction edge over the channel's valence edge is 0.13 eV below the median of 2 series of measurements (whose values span 0.4 eV), and the barrier for holes is 0.14 eV below the median of 2 series of measurements (whose values span 0.8 eV). This design may miss by another amount.", "this_stack": {"electron_barrier_ev": 1.953, "hole_barrier_ev": 2.694, "r2scan_gap_at_one_k_point_ev": 1.128}, "mean_of_all_stacks": {"electron_barrier_ev": 1.807, "hole_barrier_ev": 2.84, "percent_with_a_gap": 100.0}, "partly_crystallised": false, "strongest_bragg_peak_of_the_cations": 0.238, "mean_atom_of_the_channel_faces": {"bonds_to_insulator_anions": 2.0, "bonds_to_insulator_cations": 0.0, "bonds_along_the_face": 0.0, "share_with_under_four_bonds": 0.0}, "largest_force_left_ev_angstrom": 0.063, "quench_ps": 13.8, "structure_from_learned_potential": {"lattice_angstrom": [[10.99, 0.0, 0.0], [0.0, 10.99, 0.0], [0.0, 0.0, 32.479]], "sites_fractional": [["Si", 0.97, 0.9843, 0.4256], ["Si", 0.2942, 0.2627, 0.427], ["Si", 0.9811, 0.4799, 0.4275], ["Si", 0.2991, 0.7703, 0.4349], ["Si", 0.4921, 0.9878, 0.4188], ["Si", 0.756, 0.2891, 0.4225], ["Si", 0.4701, 0.495, 0.4215], ["Si", 0.7859, 0.7566, 0.4244], ["Ge", 0.1273, 0.3633, 0.3884], ["Si", 0.3824, 0.1275, 0.3791], ["Ge", 0.132, 0.8726, 0.3906], ["Si", 0.3681, 0.6348, 0.3813], ["Ge", 0.6189, 0.3895, 0.3788], ["Si", 0.8663, 0.1309, 0.3848], ["Ge", 0.6329, 0.8639, 0.382], ["Si", 0.8926, 0.6244, 0.3811], ["Si", 0.9997, 0.2472, 0.3412], ["Ge", 0.2474, 0.9998, 0.3404], ["Si", 0.0101, 0.7551, 0.3404], ["Ge", 0.2439, 0.4989, 0.3407], ["Si", 0.5033, 0.2525, 0.3373], ["Ge", 0.7499, 0.0024, 0.3392], ["Si", 0.5007, 0.7471, 0.3385], ["Ge", 0.7557, 0.5088, 0.3377], ["Si", 0.1236, 0.1264, 0.2961], ["Si", 0.3764, 0.3736, 0.2961], ["Si", 0.1236, 0.6264, 0.2961], ["Si", 0.3764, 0.8736, 0.2961], ["Si", 0.6236, 0.1264, 0.2961], ["Si", 0.8764, 0.3736, 0.2961], ["Si", 0.6236, 0.6264, 0.2961], ["Si", 0.8764, 0.8736, 0.2961], ["Si", 0.9986, 0.0014, 0.2547], ["Si", 0.2514, 0.2486, 0.2547], ["Si", 0.9986, 0.5014, 0.2547], ["Si", 0.2514, 0.7486, 0.2547], ["Si", 0.4986, 0.0014, 0.2547], ["Si", 0.7514, 0.2486, 0.2547], ["Si", 0.4986, 0.5014, 0.2547], ["Si", 0.7514, 0.7486, 0.2547], ["Ge", 0.1236, 0.3736, 0.2124], ["Si", 0.3764, 0.1264, 0.2124], ["Ge", 0.1236, 0.8736, 0.2124], ["Si", 0.3764, 0.6264, 0.2124], ["Ge", 0.6236, 0.3736, 0.2124], ["Si", 0.8764, 0.1264, 0.2124], ["Ge", 0.6236, 0.8736, 0.2124], ["Si", 0.8764, 0.6264, 0.2124], ["Si", 0.9986, 0.2486, 0.1692], ["Ge", 0.2514, 0.0014, 0.1692], ["Si", 0.9986, 0.7486, 0.1692], ["Ge", 0.2514, 0.5014, 0.1692], ["Si", 0.4986, 0.2486, 0.1692], ["Ge", 0.7514, 0.0014, 0.1692], ["Si", 0.4986, 0.7486, 0.1692], ["Ge", 0.7514, 0.5014, 0.1692], ["Si", 0.1236, 0.1264, 0.1269], ["Si", 0.3764, 0.3736, 0.1269], ["Si", 0.1236, 0.6264, 0.1269], ["Si", 0.3764, 0.8736, 0.1269], ["Si", 0.6236, 0.1264, 0.1269], ["Si", 0.8764, 0.3736, 0.1269], ["Si", 0.6236, 0.6264, 0.1269], ["Si", 0.8764, 0.8736, 0.1269], ["Si", 0.9926, 0.0085, 0.0862], ["Si", 0.2517, 0.252, 0.0844], ["Si", 0.0019, 0.5014, 0.0843], ["Si", 0.2472, 0.7526, 0.0839], ["Si", 0.4942, 0.008, 0.0851], ["Si", 0.7511, 0.2494, 0.0848], ["Si", 0.4937, 0.5064, 0.0855], ["Si", 0.7526, 0.7489, 0.0873], ["Ge", 0.1202, 0.3697, 0.0405], ["Si", 0.386, 0.1433, 0.0401], ["Ge", 0.1195, 0.8878, 0.0444], ["Si", 0.3687, 0.627, 0.0408], ["Ge", 0.6238, 0.3788, 0.0452], ["Si", 0.8762, 0.1323, 0.0407], ["Ge", 0.6195, 0.8723, 0.0481], ["Si", 0.8869, 0.6397, 0.0443], ["Si", 0.0136, 0.2335, 0.9949], ["Ge", 0.2336, 0.0335, 0.0023], ["Si", 0.9793, 0.7883, 0.0005], ["Ge", 0.2587, 0.4834, 0.9953], ["Si", 0.4965, 0.2875, 0.9956], ["Ge", 0.7524, 0.9852, 0.0032], ["Si", 0.5203, 0.7325, 0.005], ["Ge", 0.7465, 0.5212, 0.0052], ["Y", 0.9696, 0.8752, 0.5191], ["O", 0.3539, 0.164, 0.7894], ["Y", 0.1637, 0.8514, 0.9157], ["O", 0.4123, 0.3692, 0.6188], ["O", 0.3404, 0.7154, 0.589], ["O", 0.1277, 0.2378, 0.5677], ["Y", 0.3865, 0.3698, 0.7884], ["Y", 0.9588, 0.7621, 0.8408], ["O", 0.792, 0.6828, 0.8145], ["O", 0.5726, 0.2678, 0.9539], ["O", 0.3523, 0.426, 0.8509], ["O", 0.7921, 0.1432, 0.8776], ["O", 0.2059, 0.2246, 0.6529], ["O", 0.9576, 0.281, 0.6832], ["O", 0.8648, 0.9384, 0.826], ["Y", 0.6312, 0.39, 0.7213], ["O", 0.5008, 0.5838, 0.9002], ["O", 0.2827, 0.7095, 0.4792], ["Y", 0.6071, 0.3727, 0.5943], ["O", 0.118, 0.1353, 0.9812], ["O", 0.7615, 0.496, 0.7563], ["Y", 0.7021, 0.4945, 0.8208], ["O", 0.3225, 0.0161, 0.6168], ["O", 0.6976, 0.1928, 0.7259], ["O", 0.6168, 0.0283, 0.797], ["O", 0.6243, 0.3588, 0.8748], ["O", 0.225, 0.5609, 0.6581], ["Y", 0.6243, 0.873, 0.4948], ["Y", 0.5073, 0.1214, 0.746], ["Y", 0.4519, 0.6919, 0.7476], ["O", 0.0138, 0.7174, 0.5535], ["La", 0.8035, 0.0218, 0.7553], ["O", 0.1527, 0.9629, 0.8221], ["O", 0.7838, 0.7466, 0.6451], ["Y", 0.6563, 0.6796, 0.9223], ["Y", 0.4283, 0.5739, 0.6494], ["O", 0.3871, 0.3768, 0.4363], ["O", 0.282, 0.1976, 0.4718], ["Y", 0.1293, 0.1482, 0.5103], ["O", 0.4011, 0.8829, 0.4405], ["O", 0.9048, 0.0543, 0.6186], ["O", 0.5676, 0.0479, 0.4565], ["Y", 0.7004, 0.7044, 0.5838], ["Y", 0.1006, 0.9059, 0.7584], ["O", 0.3036, 0.5541, 0.7719], ["O", 0.021, 0.492, 0.6072], ["O", 0.7792, 0.5065, 0.9516], ["O", 0.0105, 0.9591, 0.8957], ["O", 0.5385, 0.0178, 0.5369], ["O", 0.7302, 0.7013, 0.4665], ["O", 0.6824, 0.0084, 0.9549], ["Y", 0.2937, 0.8962, 0.675], ["O", 0.6825, 0.2248, 0.5502], ["O", 0.2461, 0.7887, 0.7308], ["O", 0.5117, 0.5631, 0.4632], ["O", 0.4591, 0.011, 0.6934], ["Y", 0.4301, 0.8902, 0.5763], ["O", 0.9477, 0.2981, 0.9568], ["La", 0.0028, 0.0975, 0.8421], ["O", 0.8703, 0.8785, 0.9825], ["Y", 0.6153, 0.178, 0.8432], ["Y", 0.7836, 0.1833, 0.6645], ["O", 0.5795, 0.3277, 0.7915], ["O", 0.5449, 0.621, 0.8105], ["O", 0.3874, 0.381, 0.9796], ["O", 0.5034, 0.5353, 0.7102], ["O", 0.8716, 0.4422, 0.8729], ["Y", 0.6317, 0.8179, 0.8147], ["O", 0.0592, 0.7353, 0.9632], ["Y", 0.6808, 0.4941, 0.4924], ["O", 0.0063, 0.0395, 0.4707], ["O", 0.6291, 0.6343, 0.9931], ["O", 0.1481, 0.0154, 0.7015], ["O", 0.6796, 0.2908, 0.4654], ["O", 0.9741, 0.5911, 0.7046], ["O", 0.6284, 0.855, 0.8848], ["O", 0.5284, 0.416, 0.5294], ["O", 0.4438, 0.7579, 0.6786], ["O", 0.4424, 0.2784, 0.7131], ["O", 0.9278, 0.8666, 0.7269], ["Y", 0.1529, 0.6783, 0.6052], ["O", 0.0026, 0.1098, 0.7681], ["Y", 0.8437, 0.6791, 0.7475], ["Y", 0.4535, 0.398, 0.9064], ["O", 0.2918, 0.9672, 0.9572], ["Y", 0.7017, 0.0492, 0.5801], ["Y", 0.545, 0.206, 0.505], ["O", 0.8779, 0.8693, 0.4431], ["Y", 0.7801, 0.3206, 0.9156], ["O", 0.8594, 0.3925, 0.4362], ["La", 0.3537, 0.6494, 0.8483], ["Y", 0.1196, 0.0701, 0.6101], ["Y", 0.4152, 0.1851, 0.6519], ["Y", 0.6166, 0.8603, 0.6762], ["O", 0.4654, 0.0973, 0.8753], ["O", 0.7275, 0.3851, 0.6565], ["O", 0.6093, 0.1733, 0.6274], ["O", 0.5375, 0.746, 0.5342], ["Y", 0.9203, 0.8819, 0.6594], ["O", 0.5025, 0.7886, 0.96], ["O", 0.0182, 0.5237, 0.4727], ["Y", 0.2038, 0.3839, 0.6082], ["O", 0.5999, 0.8845, 0.6082], ["O", 0.7802, 0.8958, 0.5374], ["O", 0.2139, 0.521, 0.5555], ["Y", 0.4787, 0.9557, 0.9229], ["La", 0.9995, 0.5559, 0.9195], ["Y", 0.8094, 0.942, 0.9045], ["O", 0.1172, 0.6894, 0.8775], ["O", 0.7887, 0.5437, 0.5455], ["Y", 0.1092, 0.197, 0.7128], ["O", 0.8481, 0.7332, 0.9015], ["O", 0.3407, 0.8588, 0.8836], ["Y", 0.1558, 0.617, 0.7306], ["O", 0.2043, 0.5114, 0.9463], ["O", 0.7627, 0.9921, 0.6843], ["O", 0.113, 0.8538, 0.6359], ["O", 0.4287, 0.831, 0.8011], ["O", 0.58, 0.571, 0.6061], ["Y", 0.3501, 0.992, 0.8291], ["Y", 0.3861, 0.5973, 0.528], ["Y", 0.9103, 0.4649, 0.6611], ["O", 0.6566, 0.7957, 0.7436], ["O", 0.111, 0.9893, 0.5465], ["O", 0.0373, 0.7127, 0.7795], ["Y", 0.9955, 0.5306, 0.5398]]}, "structure_after_r2scan": {"lattice_angstrom": [[10.99, 0.0, 0.0], [0.0, 10.99, 0.0], [0.0, 0.0, 32.479]], "sites_fractional": [["Si", 0.9668, 0.9763, 0.4249], ["Si", 0.291, 0.2566, 0.4252], ["Si", 0.9781, 0.4779, 0.426], ["Si", 0.2961, 0.7638, 0.4334], ["Si", 0.4913, 0.9799, 0.4179], ["Si", 0.7575, 0.2831, 0.4214], ["Si", 0.4685, 0.4886, 0.4201], ["Si", 0.7816, 0.7496, 0.4219], ["Ge", 0.1239, 0.359, 0.388], ["Si", 0.3835, 0.123, 0.3786], ["Ge", 0.1298, 0.8696, 0.3901], ["Si", 0.3688, 0.6311, 0.3806], ["Ge", 0.6191, 0.3835, 0.3786], ["Si", 0.8674, 0.1261, 0.3845], ["Ge", 0.6306, 0.8589, 0.3807], ["Si", 0.8911, 0.6206, 0.3795], ["Si", 0.9982, 0.2449, 0.3404], ["Ge", 0.2468, 0.9977, 0.34], ["Si", 0.0086, 0.7532, 0.3395], ["Ge", 0.2427, 0.4965, 0.3404], ["Si", 0.5016, 0.2503, 0.3367], ["Ge", 0.7484, 0.0002, 0.3388], ["Si", 0.4984, 0.7445, 0.3375], ["Ge", 0.7536, 0.5059, 0.3371], ["Si", 0.1236, 0.1264, 0.2961], ["Si", 0.3764, 0.3736, 0.2961], ["Si", 0.1236, 0.6264, 0.2961], ["Si", 0.3764, 0.8736, 0.2961], ["Si", 0.6236, 0.1264, 0.2961], ["Si", 0.8764, 0.3736, 0.2961], ["Si", 0.6236, 0.6264, 0.2961], ["Si", 0.8764, 0.8736, 0.2961], ["Si", 0.9986, 0.0014, 0.2547], ["Si", 0.2514, 0.2486, 0.2547], ["Si", 0.9986, 0.5014, 0.2547], ["Si", 0.2514, 0.7486, 0.2547], ["Si", 0.4986, 0.0014, 0.2547], ["Si", 0.7514, 0.2486, 0.2547], ["Si", 0.4986, 0.5014, 0.2547], ["Si", 0.7514, 0.7486, 0.2547], ["Ge", 0.1236, 0.3736, 0.2124], ["Si", 0.3764, 0.1264, 0.2124], ["Ge", 0.1236, 0.8736, 0.2124], ["Si", 0.3764, 0.6264, 0.2124], ["Ge", 0.6236, 0.3736, 0.2124], ["Si", 0.8764, 0.1264, 0.2124], ["Ge", 0.6236, 0.8736, 0.2124], ["Si", 0.8764, 0.6264, 0.2124], ["Si", 0.9986, 0.2486, 0.1692], ["Ge", 0.2514, 0.0014, 0.1692], ["Si", 0.9986, 0.7486, 0.1692], ["Ge", 0.2514, 0.5014, 0.1692], ["Si", 0.4986, 0.2486, 0.1692], ["Ge", 0.7514, 0.0014, 0.1692], ["Si", 0.4986, 0.7486, 0.1692], ["Ge", 0.7514, 0.5014, 0.1692], ["Si", 0.1236, 0.1264, 0.1269], ["Si", 0.3764, 0.3736, 0.1269], ["Si", 0.1236, 0.6264, 0.1269], ["Si", 0.3764, 0.8736, 0.1269], ["Si", 0.6236, 0.1264, 0.1269], ["Si", 0.8764, 0.3736, 0.1269], ["Si", 0.6236, 0.6264, 0.1269], ["Si", 0.8764, 0.8736, 0.1269], ["Si", 0.9945, 0.0054, 0.0855], ["Si", 0.252, 0.2496, 0.0842], ["Si", 0.0031, 0.4995, 0.0844], ["Si", 0.2481, 0.7504, 0.0838], ["Si", 0.4952, 0.0057, 0.0849], ["Si", 0.752, 0.2468, 0.0847], ["Si", 0.4953, 0.5034, 0.0854], ["Si", 0.7524, 0.7475, 0.087], ["Ge", 0.1195, 0.366, 0.0403], ["Si", 0.3827, 0.1359, 0.0392], ["Ge", 0.1187, 0.8813, 0.0432], ["Si", 0.3683, 0.6217, 0.0406], ["Ge", 0.6216, 0.3723, 0.0449], ["Si", 0.8744, 0.1269, 0.0398], ["Ge", 0.6176, 0.8686, 0.0472], ["Si", 0.8843, 0.6331, 0.0439], ["Si", 0.013, 0.2288, 0.9948], ["Ge", 0.2308, 0.0264, 0.0003], ["Si", 0.9765, 0.7797, 0.0002], ["Ge", 0.2601, 0.4767, 0.9953], ["Si", 0.4936, 0.2789, 0.9959], ["Ge", 0.7516, 0.9775, 0.0019], ["Si", 0.5198, 0.7255, 0.0048], ["Ge", 0.7431, 0.5133, 0.0054], ["Y", 0.9661, 0.8553, 0.5183], ["O", 0.3394, 0.1403, 0.7857], ["Y", 0.1597, 0.831, 0.9149], ["O", 0.4082, 0.345, 0.6166], ["O", 0.3375, 0.6916, 0.5871], ["O", 0.1278, 0.2126, 0.5666], ["Y", 0.3775, 0.3437, 0.7884], ["Y", 0.9519, 0.7369, 0.8404], ["O", 0.7826, 0.6575, 0.8144], ["O", 0.5683, 0.253, 0.954], ["O", 0.3466, 0.4022, 0.8507], ["O", 0.7926, 0.1227, 0.8757], ["O", 0.2022, 0.2012, 0.6516], ["O", 0.9538, 0.2546, 0.6808], ["O", 0.8577, 0.911, 0.8231], ["Y", 0.6261, 0.3635, 0.7206], ["O", 0.5013, 0.5631, 0.8975], ["O", 0.282, 0.7011, 0.4777], ["Y", 0.603, 0.3483, 0.5931], ["O", 0.1171, 0.1314, 0.9801], ["O", 0.754, 0.4685, 0.7571], ["Y", 0.6932, 0.4715, 0.821], ["O", 0.3184, 0.9915, 0.6155], ["O", 0.6918, 0.1654, 0.7244], ["O", 0.606, 0.0025, 0.7957], ["O", 0.6206, 0.3337, 0.8732], ["O", 0.2212, 0.5362, 0.656], ["Y", 0.6191, 0.855, 0.4932], ["Y", 0.4996, 0.0986, 0.7446], ["Y", 0.444, 0.664, 0.7461], ["O", 0.0093, 0.6982, 0.5529], ["La", 0.7937, 0.9908, 0.7532], ["O", 0.1487, 0.9353, 0.8193], ["O", 0.7791, 0.7225, 0.6431], ["Y", 0.6516, 0.6626, 0.9219], ["Y", 0.4251, 0.5493, 0.6476], ["O", 0.3797, 0.3739, 0.4333], ["O", 0.2801, 0.1901, 0.4699], ["Y", 0.1342, 0.1257, 0.5093], ["O", 0.3965, 0.8779, 0.4392], ["O", 0.9003, 0.0287, 0.6165], ["O", 0.5686, 0.0353, 0.456], ["Y", 0.696, 0.6827, 0.5817], ["Y", 0.0924, 0.8792, 0.7562], ["O", 0.2947, 0.5234, 0.7691], ["O", 0.0171, 0.4681, 0.605], ["O", 0.7705, 0.4901, 0.9518], ["O", 0.0055, 0.9333, 0.893], ["O", 0.5331, 0.9983, 0.5359], ["O", 0.7261, 0.6905, 0.4636], ["O", 0.6802, 0.9952, 0.9532], ["Y", 0.2887, 0.8706, 0.6732], ["O", 0.6848, 0.2016, 0.5496], ["O", 0.2376, 0.7619, 0.7287], ["O", 0.5075, 0.5515, 0.463], ["O", 0.4528, 0.9859, 0.6922], ["Y", 0.4257, 0.8679, 0.5744], ["O", 0.9478, 0.294, 0.9563], ["La", 0.9954, 0.0704, 0.8389], ["O", 0.8699, 0.8713, 0.9813], ["Y", 0.6136, 0.1535, 0.8418], ["Y", 0.7785, 0.1579, 0.6633], ["O", 0.5698, 0.2973, 0.79], ["O", 0.5355, 0.5946, 0.8077], ["O", 0.3874, 0.3743, 0.9786], ["O", 0.5022, 0.5115, 0.7081], ["O", 0.8629, 0.4284, 0.8738], ["Y", 0.6245, 0.7929, 0.8136], ["O", 0.053, 0.7232, 0.9626], ["Y", 0.6772, 0.4801, 0.4906], ["O", 0.0041, 0.0258, 0.4706], ["O", 0.6302, 0.6298, 0.9928], ["O", 0.1393, 0.9899, 0.6985], ["O", 0.6824, 0.2775, 0.4645], ["O", 0.9666, 0.5578, 0.7045], ["O", 0.6232, 0.8372, 0.8834], ["O", 0.5283, 0.3938, 0.5277], ["O", 0.4382, 0.7324, 0.6774], ["O", 0.4409, 0.2539, 0.7104], ["O", 0.9214, 0.8358, 0.7244], ["Y", 0.1498, 0.6542, 0.6032], ["O", 0.9943, 0.0816, 0.7649], ["Y", 0.8383, 0.6507, 0.7473], ["Y", 0.4521, 0.3775, 0.9055], ["O", 0.2848, 0.9594, 0.9543], ["Y", 0.698, 0.025, 0.5792], ["Y", 0.5486, 0.1889, 0.5042], ["O", 0.8736, 0.8614, 0.4406], ["Y", 0.7767, 0.3024, 0.9152], ["O", 0.8551, 0.392, 0.4356], ["La", 0.3477, 0.6275, 0.848], ["Y", 0.1152, 0.0456, 0.609], ["Y", 0.4106, 0.1599, 0.6502], ["Y", 0.6122, 0.8325, 0.6747], ["O", 0.4593, 0.0776, 0.8725], ["O", 0.7229, 0.3593, 0.6554], ["O", 0.6045, 0.1498, 0.6259], ["O", 0.5346, 0.7254, 0.5327], ["Y", 0.9161, 0.8566, 0.6574], ["O", 0.4967, 0.7749, 0.959], ["O", 0.0161, 0.524, 0.4707], ["Y", 0.2002, 0.3604, 0.6065], ["O", 0.5941, 0.8608, 0.607], ["O", 0.7753, 0.8741, 0.536], ["O", 0.2092, 0.4994, 0.5532], ["Y", 0.4732, 0.9395, 0.9213], ["La", 0.9932, 0.5374, 0.9212], ["Y", 0.8056, 0.9216, 0.9041], ["O", 0.1119, 0.6677, 0.8768], ["O", 0.7868, 0.5275, 0.5429], ["Y", 0.1044, 0.1717, 0.7115], ["O", 0.8421, 0.7145, 0.9013], ["O", 0.3367, 0.8385, 0.8822], ["Y", 0.1479, 0.59, 0.7289], ["O", 0.2018, 0.5025, 0.9465], ["O", 0.7576, 0.9655, 0.6816], ["O", 0.1097, 0.8284, 0.634], ["O", 0.4202, 0.8035, 0.7998], ["O", 0.5779, 0.5472, 0.6046], ["Y", 0.3448, 0.9673, 0.827], ["Y", 0.3811, 0.5789, 0.5258], ["Y", 0.9059, 0.438, 0.6587], ["O", 0.654, 0.7725, 0.7427], ["O", 0.1095, 0.9655, 0.5452], ["O", 0.0293, 0.6859, 0.7783], ["Y", 0.9922, 0.5124, 0.5376]]}, "definitions": "The barrier for holes is the channel's valence edge less the insulator's, and that for electrons is the insulator's conduction edge less the channel's. By our own rule, the glass's valence edge passes over one filled level for every 20 anions, which in oxides usually puts it 0.2 to 0.7 eV under the highest, and with nitrogen can put it further. Its conduction edge passes over up to as many empty levels that are spread over fewer than ten atoms.", "run_times": ["r²SCAN and HSE06 on the channel's crystal in our DFT code (8 atoms): 120 s on 16 vCPUs (Intel Xeon).", "melt, quench and vibrations of the glass with PET-MAD, 6 runs (100 atoms): 885 to 1,551 s each on 4 vCPUs (AMD EPYC, Intel Xeon).", "r²SCAN relaxation of the glass in our DFT code, 6 runs (100 atoms): 104 to 495 s each on 16 vCPUs (AMD EPYC, Intel Xeon).", "levels of the glass in our DFT code, once with HSE06 and twice with dielectric-dependent PBE0, 6 runs (100 atoms): 211 to 516 s each on 16 vCPUs (AMD EPYC, Intel Xeon).", "melt and quench of the insulator on the channel with PET-MAD, 10 runs (214 atoms): 561 to 1,478 s each on 16 vCPUs (AMD EPYC, Intel Xeon).", "r²SCAN relaxation of the stack in our DFT code, 10 runs (214 atoms): 145 to 557 s each on 16 vCPUs (AMD EPYC, Intel Xeon)."]}